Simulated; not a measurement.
{"formula": "Zr5Si4", "space_group": "P4_12_12", "property": "dilute substitutional solute", "of": {"solute": "As"}, "method": {"name": "r²SCAN supercell, relaxed in a fixed cell and corrected for its strain", "program": "dft", "known_error": "In pure non-magnetic metals, plain r²SCAN missed 22 measured heats of solution by 0.13 eV on average and up to 0.5, 32 changes of volume by 0.6 Å³ and up to 3.8, with transition metals' the worst, and 18 bindings with a vacancy by 0.07 eV and up to 0.2, and all three heats at saturation were 0.3 to 0.7 eV too high; no compound was checked."}, "notes": ["One atom of As took the place of one of Si or Zr in a supercell of 72 atoms that repeats every 10.1 Å, and the atoms were relaxed in the fixed cell. Each of five unlike sites was calculated.", "An element's sites are numbered in the order in which the structure lists them."], "caution": "Some of these results are doubtful; see the notes after them.", "structure": {"cell": {"a": 7.14, "c": 13.063}, "sites": [["Zr", "4a", 0.1758, 0.1758, 0], ["Zr", "8b", 0.0009, 0.6485, 0.714], ["Zr", "8b", 0.0012, 0.855, 0.1233], ["Si", "8b", 0.052, 0.3, 0.8116], ["Si", "8b", 0.1479, 0.7951, 0.9279]], "relaxed_in": "r²SCAN", "starting_structure": "a calculated one from the Materials Project"}, "values": {"replaces": "Si", "site": ["Si", "8b", 0.1479, 0.7951, 0.9279], "heat_of_solution_from_its_element_eV": -1.91, "chemical_potential_of_the_replaced_atom_for_that_heat_from_its_element_eV": -1.24, "heat_of_solution_at_saturation_eV": 0.17, "change_of_volume_Å3_per_solute_atom": 0.6}, "ground_state": {"method": "r²SCAN", "program": "dft", "energy_above_hull_meV_per_atom": 0, "magnetic_order": "none"}, "notes_on_the_results": {"notes": ["Its heat of solution on Si2 is −1.91 eV, counted from black As (space group Cmce, not its usual form), so dissolving it gives off heat. That is for the growth of the host that favours the solute most, with a chemical potential, counted from the element at 0 K, of −1.24 eV for Si, in equilibrium with solid ZrSi from the Materials Project and solid Zr₃Si₂ from the Materials Project. The heat would be −1.86 eV on Si1, 1.98 eV on Zr1, 2.48 eV on Zr3 and 2.54 eV on Zr2, in the growth that favours each. At saturation the heat on Si2 is 0.17 eV, with chemical potentials, counted from the elements at 0 K, of −2.08 eV for As and −1.24 eV for Si, in equilibrium with solid ZrSi from the Materials Project, solid Zr₃Si₂ from the Materials Project and solid Zr₅Si₂As₂ from Alexandria. That heat depends on how stable solid Zr₅Si₂As₂ really is, for which only a predicted structure was used. The higher the heat at saturation, the less dissolves.", "With the As on Si2, relaxing moves the nearest atoms: 1 Si by 0.10 Å outwards; 6 Zr by 0.01 Å outwards on average. The As ends 0.05 Å off the site, and as nearest neighbours has 8 Zr at 2.64 to 3.16 Å and 1 Si at 2.64 Å. By the cell's stress and the host's bulk modulus, each atom of As would swell the crystal by 0.6 Å³, or 3% of a mean atom's volume. This state has no moments, and no run started with one on the solute.", "On Si1 the As would change the volume by +0.4 Å³, and has 1 Si at 2.64 Å and 8 Zr at 2.69 to 3.12 Å. On Zr1 it would change the volume by −1.7 Å³, ends 0.73 Å off the site, and has 4 Si at 2.60 to 3.02 Å and 4 Zr at 2.77 to 2.98 Å. On Zr3 it would change the volume by +0.1 Å³, ends 0.93 Å off the site, and has 4 Si at 2.44 to 2.87 Å and 2 Zr at 2.81 to 2.86 Å. On Zr2 it would change the volume by +5.8 Å³, ends 0.98 Å off the site, and has 1 Si at 2.41 Å and 1 Zr at 2.79 Å.", "No site between the atoms was calculated. Each cell was relaxed again after the As had been pushed 0.3 Å off its place, so that no symmetry could hold it. That lowered the cell's energy by 0.33 eV for the lone As on Zr1, and the results above are for that form. A lower form may still have been missed. Zero-point motion and the entropy of vibrations are left out."]}, "run_times": {"this_property": ["Choice of a supercell: 2 s on 16 vCPUs (AMD EPYC).", "r²SCAN single point, 3 runs (36 atoms, 192 k-points): 95 s to 2.1 min each on 4 vCPUs (Intel Xeon 6975P-C), summing to 5.6 min.", "r²SCAN single point, 12 runs (72 atoms): from 63 s (18 k-points, spin-polarised) to 3.8 min (96 k-points) on 16 vCPUs (AMD EPYC), summing to 29 min.", "r²SCAN relaxation in a fixed cell, 16 runs (72 atoms, 18 k-points): from 38 s (4 steps) to 2.0 min (9 steps) on 16 vCPUs (AMD EPYC), summing to 21 min.", "Together these used 14 vCPU-hours.", "Its runs, timed or not, include those on the perfect crystal, but not any shared ones behind its elements' energies and its competing phases."]}}